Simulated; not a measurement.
{"formula": "Zn2Sn3O8", "space_group": "C2/m", "property": "dielectric response", "method": {"name": "r²SCAN perturbation theory, at 0 K", "program": "dft", "known_error": "In our tests against measurements, in r²SCAN, electronic permittivities of main-group and closed-shell compounds were typically 4% too high (65 crystals), and static ones under 20 were 4% off (85, mostly measured at room temperature)."}, "notes": ["The indices and the reflectance, at normal incidence, hold well below the gap and above the vibrations, and the polarisability is by Clausius and Mossotti's relation. A single permittivity is a mean over directions, and the single index and the reflectance follow from the mean electronic permittivity. The principal indices are listed lowest first, and the birefringence is their spread.", "Tensors have x along a and y in the plane of a and b, and a Born tensor is that of the atom at its site's listed position, with a row for each direction of the field. An element's sites are numbered in the structure's order.", "The listed frequencies are harmonic, at Γ and transverse, with each degenerate set given once. Stability away from Γ wasn't calculated.", "The values leave out spin–orbit coupling.", "The remaining notes are on the crystal's structure and ground state.", "The gap of an oxide of Zn, Cd, In or tetravalent Sn in r²SCAN is often half the real one."], "values": {"static_permittivity": 9.76, "electronic_permittivity": 3.97, "ionic_permittivity": 5.8, "refractive_index": 1.99, "principal_refractive_indices": [1.886, 2.042, 2.044], "birefringence": 0.158, "reflectance_below_the_gap": 0.11, "electronic_polarisability_Å3_per_formula_unit": 19.1, "static_permittivity_tensor": [[9.31, 0, 0.11], [0, 9.86, 0], [0.11, 0, 10.1]], "electronic_permittivity_tensor": [[3.65, 0, -0.22], [0, 4.18, 0], [-0.22, 0, 4.07]], "born_charges_e": [{"site": "Zn", "mean": 2.28, "tensor": [[2.44, 0, 0.08], [0, 2.17, 0], [0.06, 0, 2.24]]}, {"site": "Sn1", "mean": 3.88, "tensor": [[3.0, 0, -0.66], [0, 4.32, 0], [-0.34, 0, 4.32]]}, {"site": "Sn2", "mean": 3.81, "tensor": [[3.04, 0, -0.45], [0, 4.42, 0], [-0.57, 0, 3.98]]}, {"site": "O1", "mean": -2.22, "tensor": [[-2.28, 0, 0.02], [0, -2.24, 0], [0, 0, -2.13]]}, {"site": "O2", "mean": -1.94, "tensor": [[-1.3, 0, -0.14], [0, -2.17, 0], [-0.1, 0, -2.36]]}, {"site": "O3", "mean": -1.94, "tensor": [[-1.7, -0.3, 0.4], [-0.27, -2.17, -0.24], [0.39, -0.2, -1.94]]}], "infrared_active_frequencies_cm-1": [103, 148, 151, 198, 234, 288, 325, 326, 350, 404, 404, 481, 501, 545, 557, 559, 591, 640], "permittivity_that_each_adds": [0.13, 0.0, 1.13, 0.08, 0.0, 0.01, 0.59, 0.12, 0.95, 0.98, 0.42, 0.65, 0.18, 0.34, 0.12, 0.06, 0.02, 0.01], "other_optical_frequencies_cm-1": [82, 140, 143, 166, 190, 261, 316, 329, 379, 400, 442, 484, 487, 494, 550, 592, 640, 649], "highest_polar_longitudinal_frequency_cm-1": 669}, "structure": {"cell": {"a": 10.149, "b": 6.315, "c": 5.4, "beta": 111.95}, "sites": [["Zn", "4i", 0.3298, 0, 0.8698], ["Sn", "2a", 0, 0, 0], ["Sn", "4h", 0, 0.262, 0.5], ["O", "4i", 0.115, 0, 0.7416], ["O", "4i", 0.3823, 0, 0.2626], ["O", "8j", 0.1106, 0.2366, 0.2538]], "relaxed_in": "r²SCAN", "starting_structure": "a calculated one from the Alexandria database"}, "ground_state": {"method": "r²SCAN", "program": "dft", "energy_above_hull_meV_per_atom": 84, "magnetic_order": "none"}, "notes_on_the_results": {"notes": ["Of the 5.80 that the ions add to the mean permittivity, 1.13 comes from the vibration at 151 cm⁻¹ (kinetic energy 61% Zn, 22% O and 16% Sn), 0.98 from that at 404 cm⁻¹ (87% O and 13% Sn) and 0.95 from that at 350 cm⁻¹ (71% O and 21% Sn). The lowest vibration that adds 0.1 or more is at 103 cm⁻¹ (85% Sn), and adds 0.13. The polar vibrations' mean frequency, weighted by what each adds and taken over inverse squares, is 249 cm⁻¹.", "The lowest optical vibration's kinetic energy is 75% Sn and 16% Zn, and the highest one's 99% O.", "The structure's symmetry forbids piezoelectricity."]}, "run_times": {"this_property": ["r²SCAN DFPT Γ-point phonons, permittivity and Born charges with their ground state (13 atoms, 105 k-points, further k-points of its own for the field's response): 65 s on 16 vCPUs (AMD EPYC)."]}}